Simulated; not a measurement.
{"formula": "Zr2Ni6Al", "space_group": "P-3m1", "property": "orbital make-up of the electronic states", "method": {"name": "r²SCAN, with Löwdin's projections of the states", "program": "our DFT code", "known_error": "In our tests on 61 crystals, our DFT code and VASP agreed within 0.05 eV on a centre and 1 point on a share nine times in ten, but another choice of orbitals often changes a share by 10 to 60% of itself, and typically moves a centre by 0.1 eV, or by 0.3 for an early metal's d and 0.7 for a metal's p."}, "notes": ["Our DFT code projects the states on free atoms' orbitals, made orthogonal by Löwdin's method, and our own script averages over energy, so counts and shares are approximate.", "A shell's centre is the mean energy of the middle 80% of its filled states, over all its element's atoms, and its marks are the means around their 10% and 90% points. Its count includes its share of the bonds, so a formally empty shell has one too.", "Energies are from the Fermi level, and states are counted down to −12 eV, or −17 for Zr 4d and Al 3p. A shell may have gaps between its marks, so its centre is a mean and needn't be a level. Weight in a distant band can pull a mark far out, and the centre too.", "Densities of states are of both spins, and are converged to about 5%, except beside narrow peaks and in dips. Those at the Fermi level are averaged over about 0.1 eV, so beside a steep edge they take in its tail.", "The rest of the states lies in shells that aren't named, such as most elements' outer s, or in no orbital, as between the atoms. Most metals' empty p shells aren't projected on, so their neighbours' counts and shares take in part of that weight."], "structure": {"cell": {"a": 5.047, "c": 5.428}, "sites": [["Zr", "2d", "1/3", "2/3", 0.1623], ["Ni", "6i", 0.1752, 0.8248, 0.6711], ["Al", "1a", 0, 0, 0]], "relaxed_in": "r²SCAN", "starting_structure": "a calculated one from the Alexandria database"}, "values": {"filled_shells": {"Zr 4d": {"electrons_per_atom": 3.1, "centre_eV": -2.71, "lower_mark_eV": -5.0, "upper_mark_eV": -0.6}, "Ni 3d": {"electrons_per_atom": 8.9, "centre_eV": -2.15, "lower_mark_eV": -3.6, "upper_mark_eV": -0.8}, "Al 3p": {"electrons_per_atom": 2.5, "centre_eV": -3.58, "lower_mark_eV": -5.8, "upper_mark_eV": -1.1}}, "states_at_the_fermi_level_per_eV_per_atom": 0.5, "mean_states_per_eV_per_atom_in_ranges_from_the_fermi_level": {"−1.5 to 0 eV": 1.41, "−0.3 to 0 eV": 0.57, "0 to 0.3 eV": 0.52, "0 to 1.5 eV": 0.66}, "shares_at_the_fermi_level_percent": {"Ni 3d": 50, "Zr 4d": 26, "Al 3p": 5, "the rest": 18}, "states_at_the_fermi_level_per_eV_per_atom_of_its_element": {"Zr 4d": 0.59, "Ni 3d": 0.37, "Al 3p": 0.24}}, "ground_state": {"method": "r²SCAN", "program": "our DFT code", "energy_above_hull_meV_per_atom": 74, "magnetic_order": "none"}, "notes_on_the_results": {"notes": ["Within 1.5 eV of the Fermi level the density of states, per eV and atom and averaged over about 0.1 eV, is highest (2.42) at the lower end of that range. Within 1.5 eV of the Fermi level it is lowest (0.46) at the upper end of that range."]}, "run_times": {"this_property": ["Our DFT code, r²SCAN single point with density of states (9 atoms, 448 k-points, 2,700-point k-mesh for the density of states): 20 s on 16 vCPUs (Intel Xeon)."]}}